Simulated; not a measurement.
{"formula": "K3PdIn2O6", "space_group": "C2/m", "property": "magnetic ground state among collinear orders", "method": {"name": "r²SCAN", "program": "dft", "known_error": "On insulators without a U in our tests, it told rightly whether a magnet has a net moment or is an antiferromagnet in 124 of 135, missed measured ordered moments by 0.4 μB on average, and gave an order to 9 of 22 that really have none. Its competing phases and elements may have used any of our builds. Put on one zero, their energies agreed within 0.13 meV per atom in nine of ten, but about one magnetic run in fifty ended in another state."}, "notes": ["The moments are spins alone, and a site's is that within a sphere whose radius is about 0.4 of its atom's shortest bond.", "A label such as O1 counts that element's sites, in the structure's order."], "caution": "Some of these results are doubtful; see the notes after them.", "structure": {"cell": {"a": 5.82, "b": 9.686, "c": 6.372, "beta": 108.84}, "sites": [["K", "2a", 0, 0, 0], ["K", "4g", 0, 0.3343, 0], ["Pd", "2d", 0, 0.5, 0.5], ["In", "4h", 0, 0.1645, 0.5], ["O", "4i", 0.2179, 0, 0.6988], ["O", "8j", 0.2184, 0.3401, 0.6772]], "relaxed_in": "r²SCAN", "starting_structure": "a calculated one from the Alexandria database"}, "values": {"magnetic_order": "antiferromagnetic", "kind_of_order_is_decided_in_this_method": true, "net_moment_μB_per_formula_unit": 0.0, "site_moments_μB": {"Pd": [0.55, -0.55], "O1": [0.16, -0.16]}, "list_of_orders": [{"order": "the ground state's order (spins opposed in all of the Pd–Pd pairs at 5.65 Å and all at 6.37 Å)", "energy_meV_per_magnetic_atom": -3.4}, {"order": "spins opposed in none of the Pd–Pd pairs at 5.65 Å and all at 6.37 Å", "energy_meV_per_magnetic_atom": -3.2}, {"order": "spins opposed in half of the Pd–Pd pairs at 5.65 Å and none at 6.37 Å", "energy_meV_per_magnetic_atom": -2.2}, {"order": "spins opposed in half of the Pd–Pd pairs at 5.65 Å and all at 6.37 Å", "energy_meV_per_magnetic_atom": -0.8}, {"order": "parallel spins", "energy_meV_per_magnetic_atom": 0}]}, "ground_state": {"method": "r²SCAN", "program": "dft", "energy_above_hull_meV_per_atom": 50}, "notes_on_the_results": {"notes": ["By their coarse meshes of k-points, the list's energies can be several meV off.", "Spins are opposed in all of the Pd–Pd pairs at 5.65 Å and in none at 5.82 Å.", "This is the lowest state found from seven collinear starts. The list's distances and energies, per Pd, are from rougher runs with fewer k-points, on the structure relaxed from parallel spins. With the full k-points, and relaxed only where that promised a gain, this state lies 1.5 meV per Pd below parallel spins. Relaxing this order promised next to no gain, so its structure is the one to which the parallel start relaxed. The list leaves out further states, from −0.2 up.", "Without a U, the gap in r²SCAN of a compound with moments on an open d shell can be several times too narrow."]}}